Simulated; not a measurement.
{"step": "CCNH2* → CCNH* + H*", "face": "NiSi(111)", "about": "Part of a network of reactions for the thermal atomic layer deposition of NiSi on itself. The slab was cut from the crystal at rev-vdW-DF2's lattice (a = 5.156, b = 3.364, c = 5.600 Å), and is 8.2 Å thick, with its lowest 57% of atoms held and Ni and Si outermost. In rev-vdW-DF2 it had the lowest surface energy, by only 1 to 3%, of 39 endings of 9 low-index faces that aren't polar, each in its smallest cell, at chemical potentials midway between those of the film's equilibria with its two neighbouring solids. In rev-vdW-DF2's tests of this slab with Cl, CO and an adatom, a finer k-mesh than the energies' moved an energy of adsorption by up to 0.01 eV (0.8%), a wider cell (where the site was the same) by 0.009 eV (0.7%), and more held layers by 0.03 eV (2.3%), where the percentages are of those energies' mean size.", "method": "Plane-wave PAW DFT in our DFT code. rev-vdW-DF2 made the structures and vibrations, from starts that learned potentials proposed, and r²SCAN+rVV10, optB88-vdW and RPBE are single points on those structures. optB88-vdW is close kin to rev-vdW-DF2, so their agreement shows little, and RPBE has no dispersion, so it binds large fragments too weakly. A star marks what is adsorbed. Each fragment is alone in its cell on a clean face, where a film that grows is crowded and rough. Energies are electronic, with no zero-point energy unless they say so. The slab is Ni42Si48, with its lowest 51 atoms held, in a cell of 1.16 nm² by 25 Å, with a dipole correction. Its k-mesh is 2×2 shifted for structures and 3×3 shifted for energies, which are extrapolated from a Gaussian smearing of 0.2 eV. Each energy had a search for lower electronic states. rev-vdW-DF2's also tested for a magnet, and the other methods have spin only where it found one. Wavenumbers are with the slab held still, so by the reduced mass the stretch of a bond to one of its atoms is too low, by up to about half where that atom is much the lighter. Reactants and products are each at their lowest found, and apart, from runs that aren't among those timed here. Atoms count as bonded within 1.22 times the sum of their covalent radii plus 0.1 Å, and hollows of different stacking aren't told apart.", "search": "The learned potential PET-MAD began 18 scans and 40 guesses with the bonds half made, and refined the lowest, which it also tried at 24 other places. Another learned potential climbed from 32 copies of the lowest tops. DFT tried 1 of the lowest paths, and a lower one may exist. Moves between sites and conformers are taken to be faster than the step. One calculator jumped between all these structures, which is the likely cause of any warning on its trajectory's energy.", "known_errors": ["Against 15 barriers of small molecules on Ru, Rh, Ir and NiAl, derived from measurements (three are those of functionals that match molecular beams, one of them RPBE), the mean absolute error was 0.41 eV (46% of the mean size) in rev-vdW-DF2, 0.50 (55%) in r²SCAN+rVV10, 0.35 (39%) in optB88-vdW and 0.16 (18%) in RPBE. On average rev-vdW-DF2 put the 7 from the gas 0.56 eV (77%) too low, the 5 splittings on the surface 0.29 eV (31%) too low and the 3 recombinations 0.28 eV (22%) too high. In rev-vdW-DF2, 29 differences between them of over 0.2 eV (0.87 on average) were 58% off, and 86% had the right sign. So rev-vdW-DF2 missed our pass mark (0.2 eV and 25%, with differences under 50% off and 85% right in sign). RPBE met it. Trends between faces are barely tested. No measured case had a halogen, a precursor or a large ligand, or was on Mo or a silicide.", "A random 162 steps were searched again on PET-MAD alone, about three times as hard and from another seed. In rev-vdW-DF2 its top was over 0.1 eV lower (about 14% of a typical barrier) in 24, and that much higher in 11. Only 10 of the lower ones were converged saddles that lead to the products, and those were at most 0.5 eV lower.", "As a test of the program alone, VASP made r²SCAN+rVV10 single points on the same structures for 1099 steps of smaller fragments without spin. Its barriers differed from our DFT code's by a mean 0.004 eV (0.6% of their mean size), and by at most 0.03."], "outcome": "The top is a saddle that was converged on DFT's forces, with a negative curvature along its mode. DFT relaxations from its two sides gave the structures before and after it. Those could stop at 0.05 eV/Å, so either may be a shelf and no true minimum.", "top_above_the_reactants_eV": {"rev-vdW-DF2": 1.05, "r²SCAN+rVV10": 1.1, "optB88-vdW": 1.07, "RPBE": 1.09, "range": "0.05 eV, 5% of their mean size (0.05 eV without RPBE)"}, "reaction_energy_eV": {"rev-vdW-DF2": -0.48, "r²SCAN+rVV10": -0.67, "optB88-vdW": -0.48, "RPBE": -0.24, "range": "0.43 eV, 92% of their mean size (0.19 eV without RPBE)", "signs": "agree"}, "rates": {"about": "By transition-state theory, at kT/h over the highest in free energy of the top and the two sides, with no tunnelling, diffusion or count of equivalent paths. Where two fragments meet, a constant is per site, and is to be multiplied by both coverages. The adsorbate's atoms vibrate harmonically on a rigid slab, with imaginary modes and those under 50 cm⁻¹ raised to that, which understates the entropy of what is loosely bound.", "°C": [200, 300, 400], "forward": {"rev-vdW-DF2_zero_point_change_to_the_top_eV": -0.22, "rev-vdW-DF2_prefactor_over_the_top_at_300_°C_per_s": "4.0e+12", "log10_rate_constant_per_s": {"rev-vdW-DF2": [3.7, 5.3, 6.5], "r²SCAN+rVV10": [3.2, 4.9, 6.1], "optB88-vdW": [3.5, 5.1, 6.3], "RPBE": [3.2, 4.9, 6.1], "range": [0.5, 0.4, 0.4], "range_without_RPBE": [0.5, 0.4, 0.4]}}, "backward": {"rev-vdW-DF2_zero_point_change_to_the_top_eV": -0.11, "rev-vdW-DF2_prefactor_over_the_top_at_300_°C_per_s": "1.8e+13", "log10_rate_constant_per_s": {"rev-vdW-DF2": [-1.9, 0.8, 2.7], "r²SCAN+rVV10": [-4.5, -1.4, 0.9], "optB88-vdW": [-2.2, 0.6, 2.5], "RPBE": [0.1, 2.5, 4.1], "range": [4.6, 3.9, 3.2], "range_without_RPBE": [2.6, 2.2, 1.8]}}}, "in_rev-vdW-DF2": {"apart": {"CCNH2*": "C to 1 Ni and 2 Si; C to 1 Si", "CCNH*": "C to 1 Ni and 2 Si; C to 1 Ni and 1 Si; N to 1 Ni and 1 Si", "H*": "H to 1 Si"}, "along_the_path": {"before": {"eV_against_the_top_on_the_structures_mesh": -1.04, "parting_N3–H5_Å": 1.02, "bonded": "C to 1 Ni and 2 Si; C to 1 Si"}, "top": {"eV_against_the_top_on_the_structures_mesh": 0.0, "parting_N3–H5_Å": 1.61, "bonded": "C to 1 Ni and 2 Si; C to 1 Si; H to 1 Ni"}, "after": {"eV_against_the_top_on_the_structures_mesh": -0.22, "parting_N3–H5_Å": 2.72, "bonded": "C to 1 Ni and 2 Si; C to 1 Si; H to 1 Ni and 1 Si"}}, "at_the_top": {"bonds_to_the_slab_Å": {"C1–Si(s)": [1.86, 1.88], "C1–Ni(s)": [2.11], "C2–Si(s)": [1.93], "H5–Ni(s)": [1.69]}, "own_bonds_Å": {"C1–C2": 1.46, "C2–N3": 1.3, "N3–H4": 1.03}, "bader_charge_e": -2.21, "bader_charges_e": {"C1": -1.5, "C2": 0.04, "N3": -1.06, "H4": 0.35, "H5": -0.03}, "work_function_eV": {"clean": 4.92, "with_it": 4.91}, "d_band_centre_of_the_bonded_atoms_when_clean_eV": -2.1, "largest_move_of_a_slab_atom_Å": 0.34, "wavenumbers_cm-1": "670i 205 319 362 393 500 557 642 757 802 894 1012 1190 1466 3314", "structure_Å": "C1 0.00 0.00 0.36; C2 0.18 -1.21 1.16; N3 -0.77 -1.66 1.93; H4 -0.59 -2.61 2.29; H5 -2.02 -1.72 0.91; Ni(s) 0.54 -0.72 -1.55; Si(s) -1.61 0.34 -0.51; Si(s) 1.53 0.92 -0.23; Si(s) 1.41 -2.21 0.07; Ni(s) -3.27 -1.37 -0.19"}}, "run_times": ["a search for a fragment's poses with the learned potential PET-MAD (95 atoms): 499 s on 16 vCPUs (AMD EPYC).", "a search for a step's saddles with the learned potential PET-MAD (95 atoms): 543 s on 16 vCPUs (Intel Xeon).", "rev-vdW-DF2 search for a saddle and its ends in our DFT code, with the learned potential PET-MAD choosing the steps (95 atoms): 466 s on 16 vCPUs (Intel Xeon).", "rev-vdW-DF2 relaxation of a slab in our DFT code (90 atoms): 40 s on 16 vCPUs (AMD EPYC).", "rev-vdW-DF2 single point on a slab in our DFT code, with a search for lower electronic states, 3 runs (90 to 95 atoms): 27 to 618 s each on 16 vCPUs (AMD EPYC, Intel Xeon).", "r²SCAN+rVV10 single point on a slab in our DFT code, with a search for lower electronic states, 2 runs (90 to 95 atoms): 126 to 143 s each on 16 vCPUs (AMD EPYC).", "optB88-vdW single point on a slab in our DFT code, with a search for lower electronic states, 2 runs (90 to 95 atoms): 44 to 76 s each on 16 vCPUs (AMD EPYC).", "RPBE single point on a slab in our DFT code, with a search for lower electronic states, 2 runs (90 to 95 atoms): 29 to 106 s each on 16 vCPUs (AMD EPYC, Intel Xeon).", "searches for saddles and their ends with a learned potential, and not DFT (95 atoms): 21 s on one shared H100.", "rev-vdW-DF2 force constants of an adsorbate by finite differences in our DFT code (95 atoms): 386 s on 16 vCPUs (AMD EPYC)."]}